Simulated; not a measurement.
{"formula": "CrNiRh2", "space_group": "I4/mmm", "property": "electric field gradients and quadrupole couplings", "method": {"name": "r²SCAN", "program": "our DFT code", "known_error": "In our tests on 74 crystals, none a known magnet or with a U, 83 quadrupole couplings lay typically 10% from the measured ones, but small ones can be far off, and in four salts with nearly degenerate d orbitals Fe's Mössbauer splittings were mostly 1.6 to 3 times too large."}, "notes": ["The gradients are for atoms at rest. Vzz is the tensor's principal value of largest size. A coupling is the size of eQVzz/h, for the isotope's tabulated quadrupole moment Q (Stone, IAEA, INDC(NDS)-0833, 2021).", "The gradient at Ni is less sure than the known error says. In our repeats of gradients over 0.3 × 10²¹ V/m² that passed our other checks, our DFT code's and VASP's sizes differed by over a quarter at 17 of 48 sites of Ni and 12 of 44 of Ir, against 4% of all others.", "The gradients are those of the magnetic state, whose order, uneven filling of the orbitals or slight distortion can give a site a gradient or an asymmetry that the structure's symmetry forbids. Where it makes a site's atoms differ, the largest is given. An NQR line leaves out the hyperfine field of that order, which would split it.", "The remaining notes are on the crystal's structure and ground state.", "r²SCAN puts the magnetic metals Cr, Fe and Co too low in energy beside many of their compounds, so one that has been made can seem unstable, most of all where that element is among its competing phases.", "r²SCAN can give a metal moments that are too large, or that the real one lacks, and can choose the wrong order."], "caution": "Some of these results are doubtful; see the notes after them.", "values": {"sites": {"Cr": {"Vzz_1e21_V_per_m2": 1.92, "asymmetry": 0.31, "Vzz_axis": "at right angles to c (towards a neighbouring Ni)", "isotope": "53Cr", "quadrupole_coupling_size_MHz": 6.97, "highest_NQR_line_MHz": 3.54}, "Ni": {"Vzz_1e21_V_per_m2": 1.76, "asymmetry": 0.52, "isotope": "61Ni", "quadrupole_coupling_size_MHz": 6.91, "highest_NQR_line_MHz": 3.6}, "Rh": {"Vzz_1e21_V_per_m2": 1.57, "asymmetry": 0.22}}}, "structure": {"cell": {"a": 3.772, "c": 7.216}, "sites": [["Cr", "2a", 0, 0, 0], ["Ni", "2b", 0, 0, 0.5], ["Rh", "4d", 0, 0.5, 0.25]], "relaxed_in": "r²SCAN", "starting_structure": "a calculated one from the Alexandria database"}, "ground_state": {"method": "r²SCAN", "program": "our DFT code", "energy_above_hull_meV_per_atom": 59, "magnetic_order": "antiferromagnetic", "kind_of_order_is_decided_in_this_method": false}, "notes_on_the_results": {"notes": ["By Löwdin's projections, Cr's d orbitals hold 4.98 electrons, and dxy + dx²−y² − (dxz + dyz)/2 − dz² is +0.10, with z along the axis of Vzz. These counts move charge from anions to cations, so they compare only between sites with like neighbours, and to about 0.03 electron. A positive imbalance makes Vzz more positive, but uneven p orbitals, which aren't counted, often outweigh it.", "At Ni and Rh, a coarser mesh of k-points may change the gradient by up to a quarter, or by 0.04 × 10²¹ V/m² where it is small.", "The remaining notes are on the crystal's structure and ground state.", "The magnetic order is undecided, since the lowest states are too close to rank with confidence."]}, "run_times": {"this_property": ["Our DFT code, r²SCAN single point with electric field gradients, 2 runs (8 atoms, spin-polarised): 47 s (1,728 k-points) and 55 s (3,888 k-points) on 16 vCPUs (Intel Xeon).", "Our DFT code, r²SCAN single point (8 atoms, 2,400 k-points, spin-polarised): 94 s on 16 vCPUs (Intel Xeon).", "Together these used 52 vCPU-minutes."]}}